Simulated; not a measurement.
{"formula": "ZrTi2Ga", "space_group": "P4/mmm", "property": "magnetic ground state among collinear orders", "method": {"name": "r²SCAN", "program": "dft", "known_error": "On metals with no moment on V to Ni or in an f shell in our tests, it told rightly whether a magnet has a net moment or is an antiferromagnet in 4 of 7, gave moments to 7 of 18 that have no magnetic order, and made weak magnets' moments several times too large. Its competing phases and elements may have used any of our builds. Put on one zero, their energies agreed within 0.13 meV per atom in nine of ten, but about one magnetic run in fifty ended in another state."}, "notes": ["The moments are spins alone, and a site's is that within a sphere whose radius is about 0.4 of its atom's shortest bond.", "r²SCAN can give a metal moments that are too large, or that the real one lacks, and can choose the wrong order."], "caution": "Some of these results are doubtful; see the notes after them.", "values": {"magnetic_order": "antiferromagnetic", "kind_of_order_is_decided_in_this_method": true, "net_moment_μB_per_formula_unit": 0.0, "site_moments_μB": {"Ti": [0.96, -0.96]}, "list_of_orders": [{"order": "the ground state's order (spins opposed in none of the Ti–Ti pairs at 2.92 Å and all at 4.20 Å)", "energy_meV_per_magnetic_atom": -41}, {"order": "spins opposed in all of the Ti–Ti pairs at 2.92 Å and all at 4.20 Å (0.7 μB on Ti)", "energy_meV_per_magnetic_atom": -20}, {"order": "spins opposed in half of the Ti–Ti pairs at 2.92 Å and none at 4.20 Å (0.7 μB on Ti)", "energy_meV_per_magnetic_atom": -10.9}, {"order": "spins opposed in half of the Ti–Ti pairs at 2.92 Å and all at 4.20 Å (0.3 μB on Ti)", "energy_meV_per_magnetic_atom": -1.8}, {"order": "no moments", "energy_meV_per_magnetic_atom": 0}]}, "structure": {"cell": {"a": 4.128, "c": 4.205}, "sites": [["Zr", "1a", 0, 0, 0], ["Ti", "2e", 0, 0.5, 0.5], ["Ga", "1c", 0.5, 0.5, 0]], "relaxed_in": "r²SCAN", "starting_structure": "a calculated one from the Alexandria database"}, "ground_state": {"method": "r²SCAN", "program": "dft", "energy_above_hull_meV_per_atom": 75}, "notes_on_the_results": {"notes": ["By their coarse meshes of k-points, the list's energies can be several meV off.", "Spins are parallel out to 4.13 Å, and opposed in all of the Ti–Ti pairs at 4.20 Å and in all at 5.12 Å. The spins form alternating (001) layers, 4.2 Å apart.", "This is the lowest state found from 17 collinear starts. The list's distances and energies, per Ti, are from rougher runs with fewer k-points, on one structure close to the final one. With the two compared states relaxed and with the full k-points, this state lies 33 meV per Ti below the state without moments."]}}